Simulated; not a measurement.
{"formula": "Gd3ZnO", "space_group": "Pm-3m", "property": "surface energy and work function", "of": {"face": "(1 1 1)", "terminations": ["half a plane of O, with Gd3Zn at 1.39 Å beneath it as cut", "half a plane of O, with Gd3Zn at 1.36 Å beneath it as cut"]}, "method": {"name": "r²SCAN on a slab", "program": "dft", "known_error": "In our r²SCAN tests on four faces of Fe and Ni, work functions were 0.25 to 1.0 eV too low, and Fe's mean surface energy matched measurement; other magnets' are untested."}, "notes": ["The slab was started in the crystal's magnetic order, and no other was tried at the face.", "The surface stress is rough: in our test on one face of a metal, it went from 0.8 to 1.9 N/m with the mesh and the thickness.", "The moments are sizes, for each element's outermost atoms, however deep those lie. Each is within a sphere whose radius is about 0.4 of its atom's shortest bond, so a change in that bond at the face changes the value by that alone.", "The cut leaves half of one plane on each side, and a face that ends in a whole plane can have very different values.", "The slab's two sides differ, so its energy and stress are their means, and any pair of numbers is in the order of the terminations.", "The slab is bare and stoichiometric. A learned potential (PET-OMat, with Tb for Gd) chose its cut and starting positions, from which r²SCAN relaxed it, with its middle held. A reconstruction may have been missed, and no other thickness was tried.", "The remaining notes are on the crystal's structure and ground state.", "r²SCAN can choose the wrong magnetic order in a metal."], "caution": "Some of these results are doubtful; see the notes after them.", "structure": {"cell": {"a": 4.776}, "sites": [["Gd", "3c", 0, 0.5, 0.5], ["Zn", "1a", 0, 0, 0], ["O", "1b", 0.5, 0.5, 0.5]], "relaxed_in": "r²SCAN", "starting_structure": "a calculated one from the Alexandria database", "slab": {"atoms": 40, "thickness_A": 11.0, "surface_cell": {"a": 6.74, "b": 11.72, "gamma": 90.0}}}, "values": {"mean_surface_energy_J_per_m2": 1.0, "work_function_eV": [3.56, 3.45], "mean_tensile_surface_stress_averaged_over_directions_N_per_m": 0.2, "outer_atoms_move_out_from_slab_middle_A": [{"O": -0.41}, {"O": -0.36}], "moment_within_spheres_of_topmost_atoms_μB": [{"Gd": {"least": 6.78, "greatest": 7.24}}, {"Gd": 7.04}], "their_moment_within_spheres_in_the_crystal_μB": [{"Gd": 7.03}, {"Gd": 7.03}]}, "ground_state": {"method": "r²SCAN", "program": "dft", "energy_above_hull_meV_per_atom": 79, "magnetic_order": "antiferromagnetic"}, "notes_on_the_results": {"notes": ["Relaxed in a learned potential, the crystal itself gains a little by distorting, which may have lowered this surface energy by up to 0.04 J/m².", "The cut breaks 15.2 Gd–Gd (3.37 to 3.39 Å), 15.2 Gd–Zn (3.36 to 3.40 Å) and 7.6 Gd–O (2.38 to 2.41 Å) bonds per nm², for the two new faces together.", "Another cut of this face gives 0.97 J/m², as the mean of its two sides.", "The remaining notes are on the crystal's structure and ground state.", "In its magnetic order, a distortion strains the crystal by up to 0.4% and shifts atoms by up to 0.03 Å, which is averaged out in the structure that is given."]}, "run_times": {"this_property": ["The learned potential PET-OMat, first guess at the structure, which DFT may not use (10 atoms): 9 s on 4 vCPUs (AMD EPYC).", "The learned potential PET-OMat, screening and relaxations of candidate slabs, 3 runs (at most 96 atoms): from 59 s (1 face) to 4.9 min (7 faces) on 16 vCPUs, summing to 7.6 min.", "r²SCAN relaxation in a fixed cell, 3 runs (spin-polarised, cell with vacuum): from 5 s (20 atoms, 64 k-points, 4 steps) to 14 s (40 atoms, 24 k-points, 6 steps) on one H100 GPU, summing to 26 s.", "r²SCAN relaxation in a fixed cell, 2 runs (40 atoms, 24 k-points, spin-polarised, cell with vacuum): 6.2 min (5 steps) and 14 min (6 steps) on 16 vCPUs (Intel Xeon).", "r²SCAN single point, 6 runs (spin-polarised): from 18 s (10 atoms, 1,008 k-points) to 8.1 min (40 atoms, 54 k-points, cell with vacuum) on 16 vCPUs, summing to 23 min.", "r²SCAN single point (20 atoms, 144 k-points, spin-polarised, cell with vacuum): 8.2 min on 4 vCPUs (Intel Xeon Platinum 8488C).", "r²SCAN single point (10 atoms, 1,080 k-points, spin-polarised): 8 s on one H100 GPU.", "Together these used 14 vCPU-hours and 34 s of an H100.", "These runs were for 5 cuts of its faces together."]}}